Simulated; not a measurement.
{"formula": "NH4(HBr)Br", "space_group": "Imm2", "property": "relaxed structure and formation energy", "method": {"name": "r²SCAN+rVV10", "program": "dft", "known_error": "On molecular and organic crystals with hydrogen in our tests, none with a Hubbard U, it put 14 formation energies 0.1 eV per atom below their measured enthalpies, and made volumes 5% too small, on average. Its competing phases and elements may have used any of our builds. Put on one zero, their energies agreed within 0.13 meV per atom in nine of ten, but about one magnetic run in fifty ended in another state."}, "notes": ["A learned potential took the relaxation's first steps, and DFT finished it. No distortion of lower symmetry was looked for, except any that an order of spins or orbitals brings, so the crystal may be unstable against one.", "The hull is built from a list of measured and predicted phases of these elements, in the same method. Most of those were relaxed by a learned potential and then loosely by DFT, which in a few left the potential's cell as it was.", "The formation energy leaves out zero-point energy, which matters with so much hydrogen, and in our tests those of compounds rich in N–H bonds lay 0.06 to 0.19 eV per atom below their measured enthalpies.", "The cohesive energy is relative to free atoms, and not to free molecules.", "A label such as H1 counts that element's sites, in the structure's order.", "Our list of phases has no other structure of this formula, so none was compared.", "In a crystal of molecules, the gap in r²SCAN+rVV10 was typically 35 to 45% narrower than by G₀W₀ in our tests."], "structure": {"cell": {"a": 5.795, "b": 6.038, "c": 7.156}, "sites": [["N", "2a", 0, 0, 0], ["H", "2b", 0, 0.5, 0.0401], ["H", "4c", 0.1454, 0, 0.0832], ["H", "4d", 0, 0.1388, 0.9163], ["Br", "2b", 0, 0.5, 0.2513], ["Br", "2b", 0, 0.5, 0.7588]], "relaxed_in": "r²SCAN+rVV10", "before_relaxation": {"source": "a calculated one from the Alexandria database", "space_group": "Imm2", "cell": {"a": 5.942, "b": 6.266, "c": 7.208}, "sites": [["N", "2a", 0, 0, 0], ["H", "2b", 0, 0.5, 0.0334], ["H", "4c", 0.1433, 0, 0.0832], ["H", "4d", 0, 0.135, 0.9166], ["Br", "2b", 0, 0.5, 0.2462], ["Br", "2b", 0, 0.5, 0.7573]]}}, "values": {"formation_energy_eV_per_atom": -0.507, "energy_above_hull_meV_per_atom": 8, "cohesive_energy_eV_per_atom": 2.94, "band_gap_eV": 5.03, "gap_is_direct": false, "least_direct_gap_eV": 5.06, "density_g_per_cm3": 2.37, "volume_Å3_per_atom": 15.65, "magnetic_order": "none", "dimensions_of_bonding": 0, "is_polar": true, "nearest_neighbours_Å": {"N–H": 1.03, "H–Br": 1.51}, "neighbours": {"N": "4 H at 1.03 Å", "H1": "1 Br at 1.51 Å, facing 1 Br at 2.01 Å (Br–H···Br 180°)", "H2": "1 N at 1.03 Å, facing 1 Br at 2.41 Å (N–H···Br 176°)", "H3": "1 N at 1.03 Å, facing 1 Br at 2.46 Å (N–H···Br 172°)", "Br1": "1 H at 1.51 Å", "Br2": "1 H at 2.01 Å"}, "lowest_mixture_of_other_formulas": [{"formula": "NH4Br", "space_group": "P-43m", "share_of_atoms": 0.75, "formation_energy_eV_per_atom": -0.6, "structure_is_from": "the Materials Project"}, {"formula": "HBr", "space_group": "Cmc2_1", "share_of_atoms": 0.25, "formation_energy_eV_per_atom": -0.264, "structure_is_from": "the Materials Project"}], "energy_above_that_mixture_meV_per_atom": 8}, "notes_on_the_results": {"notes": ["The strongest bonds, judged by their lengths, form separate NH₄ and HBr groups and single Br atoms, and the shortest contact between those is H–Br at 2.01 Å. Between atoms other than H it is N–Br at 3.40 Å.", "The formation energy is relative to N₂ molecules, H₂ molecules and solid Br₂.", "The relaxed crystal is itself among the listed phases, one from Alexandria.", "No moments survive from a start with parallel spins.", "The band gap is indirect, from the zone-boundary point k = (0.5, 0.5, 0) to Γ. The least direct gap lies at Γ. Here k is in the reciprocal axes of the conventional cell."]}, "run_times": {"relaxation_and_ground_state": ["The learned potential PET-MAD, first guess at the structure, which DFT may not use (8 atoms): 12 s on 4 vCPUs (AMD EPYC).", "r²SCAN+rVV10 single point (8 atoms, 4×4×4 k-mesh, spin-polarised): 12 s on 4 vCPUs (Intel Xeon).", "r²SCAN+rVV10 relaxation (8 atoms, 4×4×4 k-mesh, 8 steps): 10 s on 4 vCPUs (Intel Xeon).", "r²SCAN+rVV10 relaxation (8 atoms, 288 k-points, 4 steps): 11 s on 16 vCPUs (Intel Xeon).", "r²SCAN+rVV10 single point with band energies, 2 runs (8 atoms, 4×4×4 k-mesh): 5 s (bands at 11 k-points) and 11 s (bands at 96 k-points) on 4 vCPUs (Intel Xeon).", "Together these used 6.3 vCPU-minutes."]}}